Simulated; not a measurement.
{"series": "Capture at the levels of B_Si–O_i in 4H-SiC", "what_changes": "the charge", "about": "These values are gathered from the members' own records, and the series may have further members that aren't given here. A pair of members is compared in the methods that have both. The methods disagree on it if two put it in opposite orders, each by more than any stated margin, and it's otherwise too close to tell if one is within that margin. Signs are counted likewise. A percentage is null where the mean size is within the margin. Agreement between methods doesn't show that they're right.", "quantities": [{"quantity": "the level above the valence band, in eV", "methods_and_checks": ["DFT, in supercells of 120 to 224 sites, with the screened hybrid HSE06, r²SCAN with 1/ε∞ of exact exchange (DD-r²SCAN), the middle-range hybrid HISS and plain r²SCAN. Each has its own band edges and its own curves, along the line between the two charges' minima. A small v is a vacancy. HSE06's levels passed their lab check, missing 55 measured ones, mostly in Si, Ge and GaN, by 0.13 eV on average (10% of the gap), while HISS's and r²SCAN's failed it. HSE06's differences within a host missed by 0.14 eV, nearly their own mean size, its only three in oxides were about 0.4 eV too shallow, and no gate oxide or silicon nitride was checked."], "members": [{"member": "(+1/0)", "note": "It lies on the hexagonal site of Si. Its own record has further notes. The search for starts, in HSE06 or r²SCAN, met a state well under its own lowest B_Si–O_i(+1), at this charge or another, in which the host had rearranged further or another defect had formed. That state wasn't taken as a start.", "HSE06": 0.78, "DD-r²SCAN": 0.75, "HISS": 0.96, "r²SCAN": 0.28}, {"member": "(0/-1)", "note": "It lies on the hexagonal site of Si.", "HSE06": 1.02, "DD-r²SCAN": 1.31, "HISS": 1.49, "r²SCAN": 0.76}], "agreement": {"margin": 0.03, "all methods": {"on_each_member's_sign": {"agree": 2, "disagree": 0}, "on_each_pair's_order": {"disagree": 0}}, "DD-r²SCAN against HSE06": {"on_each_member's_sign": {"agree": 2, "disagree": 0}, "on_each_pair's_order": {"disagree": 0}, "mean_difference": 0.13, "mean_absolute_difference_as_percent_of_the_mean_size": 17.8, "mean_absolute_difference_in_changes_between_members_as_percent_of_their_mean_size": 133.3}, "HISS against HSE06": {"on_each_member's_sign": {"agree": 2, "disagree": 0}, "on_each_pair's_order": {"disagree": 0}, "mean_difference": 0.325, "mean_absolute_difference_as_percent_of_the_mean_size": 36.1, "mean_absolute_difference_in_changes_between_members_as_percent_of_their_mean_size": 120.8}, "r²SCAN against HSE06": {"on_each_member's_sign": {"agree": 2, "disagree": 0}, "on_each_pair's_order": {"disagree": 0}, "mean_difference": -0.38, "mean_absolute_difference_as_percent_of_the_mean_size": 42.2, "mean_absolute_difference_in_changes_between_members_as_percent_of_their_mean_size": 100.0}}}, {"quantity": "the mean of the two charges' relaxation energies, in eV", "methods_and_checks": ["DFT, in supercells of 120 to 224 sites, with the screened hybrid HSE06, r²SCAN with 1/ε∞ of exact exchange (DD-r²SCAN), the middle-range hybrid HISS and plain r²SCAN. Each has its own band edges and its own curves, along the line between the two charges' minima. A small v is a vacancy. These missed their lab check: 20 in HSE06, mostly in GaN, were too large by 0.17 eV on average (53% of their mean), as an offset and not a factor, though changes within a host were good to 28%."], "members": [{"member": "(+1/0)", "note": "It lies on the hexagonal site of Si. Its own record has further notes.", "HSE06": 1.43, "DD-r²SCAN": 1.4, "HISS": 1.67, "r²SCAN": 1.19}, {"member": "(0/-1)", "note": "It lies on the hexagonal site of Si. HSE06's, HISS's and r²SCAN's rest on an extended curve.", "HSE06": 1.36, "DD-r²SCAN": 1.32, "HISS": 1.58, "r²SCAN": 1.29}], "agreement": {"margin": 0.03, "all methods": {"on_each_member's_sign": {"agree": 2, "disagree": 0}, "on_each_pair's_order": {"agree": 0}}, "DD-r²SCAN against HSE06": {"on_each_member's_sign": {"agree": 2, "disagree": 0}, "on_each_pair's_order": {"disagree": 0}, "mean_difference": -0.035, "mean_absolute_difference_as_percent_of_the_mean_size": 2.5, "mean_absolute_difference_in_changes_between_members_as_percent_of_their_mean_size": 14.3}, "HISS against HSE06": {"on_each_member's_sign": {"agree": 2, "disagree": 0}, "on_each_pair's_order": {"disagree": 0}, "mean_difference": 0.23, "mean_absolute_difference_as_percent_of_the_mean_size": 16.5, "mean_absolute_difference_in_changes_between_members_as_percent_of_their_mean_size": 28.6}, "r²SCAN against HSE06": {"on_each_member's_sign": {"agree": 2, "disagree": 0}, "on_each_pair's_order": {"agree": 0}, "mean_difference": -0.155, "mean_absolute_difference_as_percent_of_the_mean_size": 11.1, "mean_absolute_difference_in_changes_between_members_as_percent_of_their_mean_size": 242.9}}}, {"quantity": "the classical barrier to capturing an electron, in eV, where the level is in the gap and the curves give one under 2.5", "methods_and_checks": ["DFT, in supercells of 120 to 224 sites, with the screened hybrid HSE06, r²SCAN with 1/ε∞ of exact exchange (DD-r²SCAN), the middle-range hybrid HISS and plain r²SCAN. Each has its own band edges and its own curves, along the line between the two charges' minima. A small v is a vacancy. These missed their lab check: half of 16 in HSE06 were 0.12 to 2.3 eV where the measured activation energy is under 0.09, so a high one doesn't show that the real capture is slow."], "members": [{"member": "(+1/0)", "note": "It lies on the hexagonal site of Si. Its own record has further notes. HSE06's and HISS's rest on an extended curve.", "HSE06": 0.0, "HISS": 0.0}, {"member": "(0/-1)", "note": "It lies on the hexagonal site of Si."}]}, {"quantity": "the classical barrier to capturing a hole, in eV, where the level is in the gap and the curves give one under 2.5", "methods_and_checks": ["DFT, in supercells of 120 to 224 sites, with the screened hybrid HSE06, r²SCAN with 1/ε∞ of exact exchange (DD-r²SCAN), the middle-range hybrid HISS and plain r²SCAN. Each has its own band edges and its own curves, along the line between the two charges' minima. A small v is a vacancy. These missed their lab check: half of 16 in HSE06 were 0.12 to 2.3 eV where the measured activation energy is under 0.09, so a high one doesn't show that the real capture is slow."], "members": [{"member": "(+1/0)", "note": "It lies on the hexagonal site of Si. Its own record has further notes.", "HSE06": 0.0, "DD-r²SCAN": 0.0, "HISS": 0.01, "r²SCAN": 0.08}, {"member": "(0/-1)", "note": "It lies on the hexagonal site of Si. HSE06's, DD-r²SCAN's, HISS's and r²SCAN's rest on an extended curve.", "HSE06": 0.02, "DD-r²SCAN": 0.0, "HISS": 0.01, "r²SCAN": 0.08}], "agreement": {"margin": 0.03, "all methods": {"on_each_member's_sign": {"agree": 0, "disagree": 0, "too_close_to_tell": 2}, "on_each_pair's_order": {"agree": 0, "disagree": 0}}, "DD-r²SCAN against HSE06": {"on_each_member's_sign": {"agree": 0, "disagree": 0, "too_close_to_tell": 2}, "on_each_pair's_order": {"agree": 0, "disagree": 0}, "mean_difference": -0.01, "mean_absolute_difference_as_percent_of_the_mean_size": null, "mean_absolute_difference_in_changes_between_members_as_percent_of_their_mean_size": null}, "HISS against HSE06": {"on_each_member's_sign": {"agree": 0, "disagree": 0, "too_close_to_tell": 2}, "on_each_pair's_order": {"agree": 0, "disagree": 0}, "mean_difference": 0.0, "mean_absolute_difference_as_percent_of_the_mean_size": null, "mean_absolute_difference_in_changes_between_members_as_percent_of_their_mean_size": null}, "r²SCAN against HSE06": {"on_each_member's_sign": {"agree": 0, "disagree": 0, "too_close_to_tell": 2}, "on_each_pair's_order": {"agree": 0, "disagree": 0}, "mean_difference": 0.07, "mean_absolute_difference_as_percent_of_the_mean_size": null, "mean_absolute_difference_in_changes_between_members_as_percent_of_their_mean_size": null}}}]}